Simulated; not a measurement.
{"material": "amorphous SiO₂/largely crystalline HfO₂ with an oxide layer of 75% Al and 25% Lu", "family": "dipole layers between amorphous silica and largely crystalline hafnia", "design": {"dopant": "Al", "codopant": "Lu", "share": 25}, "added_cations_1e14_per_cm2": {"Al": 5.44, "Lu": 1.81}, "method": "Learned potentials made this structure. NEP89 quenched the two films, and PET-MAD relaxed them, and then, with every mass set to 25 u, melted the middle of the stack at 5000 K, held it at 3200 K for 4.5 ps, cooled it to 1400 K in 9 ps and then to 100 K, and relaxed it. r²SCAN at 500 eV (PAW, Γ point, dipole correction) then relaxed it for up to 12 steps, towards 0.12 eV/Å. Atoms tagged 0 stayed where the potentials put them, and those tagged 2 moved as one body. The undoped stacks' and crystalline oxides' values were calculated beforehand in the DFT code, with the same PAW files. A threshold shift is the vacuum step of a blank, which is the same stack with a layer of HfO₂, less this stack's.", "check_against_measurements": "This method missed its check: for six elements, differences between mean shifts were 0.32 V off, where 0.25 was allowed and predicting no change gives 0.44. That supports a large change's direction, and not its size. The other quantities are unchecked. Measured with Al alone, in other stacks: +40 mV for each 10¹⁴/cm² (Suarez-Segovia et al., IEEE Electron Device Letters), and +0.12 V for 0.56 nm of its oxide (Zheng et al., IEEE Transactions on Electron Devices, 2022). No measured shift was compared for Lu.", "limits": "There is no silicon channel, gate metal or fixed charge, and the layer was put at the interface by hand. The potentials have no explicit long-range electrostatics. PET-MAD's energies favour large dipoles more than r²SCAN's do, so it probably exaggerates differences between layers. The slab's free faces can set its gap. The melt's height is fixed by an assumed volume for each oxide, which the added thickness mostly repeats.", "note": "This is one small glass. Its step scatters from glass to glass by 0.6 to 1.2 V, depending on the layer, so only the mean of many is a prediction. A state's shares are as the DFT code divides it among the atoms, and another division would give other shares.", "zero_of_the_shifts": "The blank only adds HfO₂ to HfO₂, which should shift nothing, yet its vacuum step lies 0.26 ± 0.05 V from that of the stack with no layer, for an unknown cause. So the zero of these shifts is unsure by about that much, and those from the blank were mostly more negative than the measured ones. This layer's mean shift is negative from the blank and positive from the stack with no layer, so the calculation doesn't show which way it moves a threshold.", "threshold_shift_of_all_cells_V": {"mean": -0.041, "standard_error": 0.077, "cells": 127, "mean_from_the_stack_with_no_layer": 0.223}, "r2SCAN": {"vacuum_step_hafnia_less_silica_eV": -1.38, "slab_gap_eV": 4.345, "highest_filled_state_shares": {"O": 0.95, "Si": 0.03, "Hf": 0.01, "Lu": 0.0, "Al": 0.01}, "lowest_empty_state_shares": {"O": 0.4, "Si": 0.0, "Hf": 0.6, "Lu": 0.0, "Al": 0.0}, "threshold_shift_V": -0.038, "largest_force_left_eV_per_angstrom": 0.065, "dopants": {"Al": {"effective_coordination_number": 3.97, "oxygen_bond_angstrom": 1.78, "share_of_its_oxygens_on_Si": 0.45, "share_of_its_oxygens_on_Hf": 0.5}, "Lu": {"effective_coordination_number": 4.81, "oxygen_bond_angstrom": 2.166, "share_of_its_oxygens_on_Si": 0.7, "share_of_its_oxygens_on_Hf": 0.5}}, "Si_O_Si_bridges": 40, "oxygens_on_one_Si": 16, "O_O_bonds": 0}, "structure_from_the_learned_potentials": {"cell_angstrom": [10.5, 10.5, 29.0], "elements": "O O O O O O Si O O O O O Si Si O O Si O O Si O O Si Si O O O Si O Si Si O O O O O Si O O O Si O O Si Si Si O Si Si Si Si Si O O Si Si O O O O O Si O O Si O O O O O O O Hf O Hf Hf O Hf Hf Hf O Hf O O O O O O O Hf Hf O Hf Hf O O O O Hf O O O Hf O O O O Hf O O O O O Hf O O O Hf Hf Hf O Hf O O O Hf Hf O O O O O O O O O O Hf Hf O O O Hf O Lu O O Al Al O O O O O Al O O Al O O Al O Al Lu", "tags": "11011101000011110100001111110101011001101010001011111001111110011000000121112121222212212121211121221121211211122111211112222122112212222121112211111111111111111111", "positions_angstrom": [[10.421, 2.227, 14.278], [0.8, 8.718, 11.882], [5.738, 10.232, 6.466], [2.395, 6.698, 12.068], [3.593, 5.111, 13.998], [4.332, 1.074, 10.984], [6.43, 6.566, 7.695], [9.49, 3.92, 11.378], [1.25, 0.537, 7.58], [0.655, 1.933, 5.459], [3.642, 8.702, 6.905], [6.142, 5.999, 9.216], [3.651, 1.393, 15.171], [5.048, 6.655, 10.232], [10.089, 1.259, 9.246], [5.652, 9.92, 12.727], [0.728, 7.141, 8.096], [2.318, 2.038, 9.516], [9.621, 7.134, 5.549], [8.644, 1.46, 8.434], [10.139, 5.967, 7.853], [3.02, 0.403, 5.787], [3.372, 6.639, 13.406], [9.97, 1.188, 13.097], [7.361, 7.824, 12.933], [8.813, 1.617, 12.059], [10.273, 6.378, 11.6], [7.758, 4.931, 14.595], [0.461, 9.756, 5.354], [5.905, 8.298, 12.535], [0.999, 1.764, 8.616], [4.677, 5.515, 11.317], [2.16, 6.698, 7.443], [1.111, 7.324, 9.662], [6.818, 3.306, 11.64], [4.944, 6.432, 6.98], [1.363, 0.512, 5.963], [7.971, 2.441, 9.547], [7.943, 1.227, 15.857], [7.773, 0.113, 8.208], [3.316, 0.758, 9.725], [8.379, 9.39, 6.037], [8.742, 4.038, 15.585], [7.14, 9.61, 7.094], [4.124, 10.233, 6.844], [3.674, 7.267, 7.616], [4.308, 1.606, 13.58], [10.28, 2.947, 6.444], [1.075, 7.249, 11.262], [8.47, 10.347, 15.24], [1.68, 10.044, 11.752], [8.242, 2.834, 11.126], [7.092, 4.393, 17.874], [0.056, 8.493, 7.5], [9.87, 8.713, 6.048], [4.376, 0.359, 12.476], [0.803, 0.795, 12.251], [2.256, 10.126, 10.227], [4.727, 7.517, 13.398], [8.429, 5.392, 13.209], [9.348, 10.408, 13.874], [9.252, 5.818, 6.497], [8.962, 2.128, 6.982], [5.626, 7.975, 10.983], [9.821, 5.094, 12.44], [9.746, 4.379, 5.853], [3.961, 7.389, 9.211], [6.796, 8.162, 7.758], [7.65, 5.815, 6.902], [4.055, 0.388, 8.338], [0.745, 3.134, 7.76], [2.923, 10.468, 15.274], [5.152, 6.697, 22.116], [5.057, 4.179, 19.466], [5.159, 0.357, 18.176], [8.582, 5.804, 18.406], [5.151, 2.813, 23.589], [6.9, 8.412, 19.507], [3.402, 4.109, 23.219], [0.076, 3.332, 15.881], [1.652, 2.814, 23.592], [6.903, 9.36, 23.217], [10.402, 0.33, 21.831], [6.902, 2.86, 21.635], [8.654, 9.493, 19.678], [5.154, 8.065, 23.587], [5.152, 0.006, 23.641], [3.486, 6.591, 17.974], [3.4, 2.858, 21.634], [1.706, 5.557, 18.266], [3.402, 9.36, 23.217], [8.722, 1.744, 19.877], [6.9, 4.109, 23.219], [10.324, 3.179, 19.492], [5.106, 9.482, 19.718], [1.489, 1.767, 19.998], [3.402, 0.332, 21.827], [1.983, 9.404, 19.76], [8.65, 6.696, 22.117], [10.405, 8.11, 21.63], [0.121, 10.338, 18.564], [8.637, 4.297, 19.836], [10.402, 9.357, 23.218], [3.181, 1.176, 18.286], [3.403, 5.582, 21.83], [9.87, 7.435, 17.904], [5.122, 1.705, 19.928], [1.651, 6.696, 22.115], [9.533, 9.923, 16.442], [10.322, 4.75, 17.94], [8.637, 6.968, 20.034], [8.652, 8.065, 23.588], [8.651, 0.006, 23.646], [6.876, 3.117, 19.574], [0.402, 5.014, 13.68], [1.612, 4.24, 19.8], [10.403, 2.857, 21.637], [8.665, 0.487, 18.15], [10.487, 8.53, 19.586], [3.316, 2.927, 19.452], [6.84, 1.791, 18.091], [5.153, 1.446, 22.116], [3.403, 8.109, 21.632], [1.652, 5.255, 23.642], [5.151, 5.256, 23.644], [5.304, 5.624, 18.074], [1.652, 1.446, 22.119], [8.653, 2.815, 23.592], [7.468, 6.276, 15.407], [1.504, 5.144, 15.999], [8.648, 5.255, 23.645], [6.9, 5.582, 21.829], [1.566, 6.946, 19.818], [6.905, 8.11, 21.631], [1.651, 8.064, 23.586], [6.904, 0.334, 21.829], [1.653, 0.005, 23.644], [3.548, 8.157, 19.376], [10.401, 4.11, 23.221], [4.918, 4.6, 16.383], [5.164, 6.925, 19.957], [10.172, 2.253, 17.55], [8.654, 1.447, 22.12], [10.4, 5.582, 21.831], [6.581, 2.889, 16.212], [4.933, 1.443, 16.202], [2.896, 3.981, 17.731], [2.911, 8.911, 16.052], [8.097, 7.627, 14.488], [6.49, 3.976, 14.295], [2.693, 2.704, 15.37], [4.002, 9.161, 17.456], [6.936, 9.818, 17.964], [3.042, 9.958, 12.632], [3.256, 4.358, 15.782], [9.978, 7.417, 15.004], [6.882, 6.955, 18.066], [10.325, 8.373, 16.481], [7.508, 9.089, 15.198], [2.432, 7.379, 14.595], [0.919, 6.343, 14.753], [1.495, 8.346, 16.827], [1.73, 0.4, 18.915], [5.152, 3.917, 12.578]]}, "structure_after_r2SCAN": {"cell_angstrom": [10.5, 10.5, 29.0], "elements": "O O O O O O Si O O O O O Si Si O O Si O O Si O O Si Si O O O Si O Si Si O O O O O Si O O O Si O O Si Si Si O Si Si Si Si Si O O Si Si O O O O O Si O O Si O O O O O O O Hf O Hf Hf O Hf Hf Hf O Hf O O O O O O O Hf Hf O Hf Hf O O O O Hf O O O Hf O O O O Hf O O O O O Hf O O O Hf Hf Hf O Hf O O O Hf Hf O O O O O O O O O O Hf Hf O O O Hf O Lu O O Al Al O O O O O Al O O Al O O Al O Al Lu", "tags": "11011101000011110100001111110101011001101010001011111001111110011000000121112121222212212121211121221121211211122111211112222122112212222121112211111111111111111111", "positions_angstrom": [[10.093, 2.137, 14.186], [0.574, 8.718, 11.794], [5.738, 10.232, 6.466], [2.147, 6.676, 12.059], [3.255, 5.079, 13.926], [4.24, 0.993, 10.985], [6.43, 6.566, 7.695], [9.254, 3.93, 11.267], [1.25, 0.537, 7.58], [0.655, 1.933, 5.459], [3.642, 8.702, 6.905], [6.142, 5.999, 9.216], [3.2, 1.349, 15.058], [5.02, 6.65, 10.211], [10.078, 1.286, 9.252], [5.431, 9.872, 12.81], [0.728, 7.141, 8.096], [2.319, 2.045, 9.507], [9.621, 7.134, 5.549], [8.644, 1.46, 8.434], [10.139, 5.967, 7.853], [3.02, 0.403, 5.787], [3.106, 6.62, 13.389], [9.687, 1.113, 12.99], [7.119, 7.702, 12.888], [8.579, 1.597, 11.93], [10.014, 6.4, 11.505], [7.492, 4.858, 14.49], [0.461, 9.756, 5.354], [5.68, 8.258, 12.553], [0.999, 1.764, 8.616], [4.546, 5.515, 11.246], [2.16, 6.698, 7.443], [1.061, 7.299, 9.656], [6.58, 3.272, 11.524], [4.944, 6.432, 6.98], [1.363, 0.512, 5.963], [7.868, 2.449, 9.452], [7.424, 1.161, 15.614], [7.773, 0.113, 8.208], [3.255, 0.718, 9.702], [8.379, 9.39, 6.037], [8.411, 3.892, 15.438], [7.14, 9.61, 7.094], [4.124, 10.233, 6.844], [3.674, 7.267, 7.616], [3.981, 1.557, 13.535], [10.28, 2.947, 6.444], [0.856, 7.234, 11.23], [8.056, 10.308, 15.057], [1.473, 10.03, 11.667], [8.027, 2.836, 11.03], [6.614, 4.34, 17.697], [0.056, 8.493, 7.5], [9.87, 8.713, 6.048], [4.166, 0.294, 12.471], [0.567, 0.75, 12.194], [2.11, 10.144, 10.162], [4.473, 7.474, 13.376], [8.146, 5.335, 13.104], [8.975, 10.342, 13.712], [9.252, 5.818, 6.497], [8.962, 2.128, 6.982], [5.48, 7.995, 10.985], [9.549, 5.104, 12.329], [9.746, 4.379, 5.853], [3.961, 7.389, 9.211], [6.796, 8.162, 7.758], [7.65, 5.815, 6.902], [4.055, 0.388, 8.338], [0.745, 3.134, 7.76], [2.47, 10.429, 15.138], [4.634, 6.643, 21.932], [4.564, 4.111, 19.298], [4.68, 0.305, 18.025], [8.095, 5.766, 18.173], [4.633, 2.759, 23.405], [6.394, 8.347, 19.331], [2.884, 4.055, 23.035], [-0.246, 3.251, 15.772], [1.134, 2.759, 23.407], [6.385, 9.306, 23.032], [9.884, 0.276, 21.646], [6.384, 2.805, 21.45], [8.135, 9.442, 19.532], [4.636, 8.011, 23.403], [4.634, -0.049, 23.457], [3.0, 6.521, 17.799], [2.882, 2.804, 21.45], [1.232, 5.494, 18.124], [2.884, 9.305, 23.032], [8.222, 1.703, 19.705], [6.382, 4.055, 23.035], [9.834, 3.143, 19.326], [4.603, 9.426, 19.566], [0.978, 1.702, 19.821], [2.884, 0.277, 21.643], [1.49, 9.348, 19.587], [8.132, 6.641, 21.933], [9.887, 8.056, 21.446], [-0.396, 10.269, 18.439], [8.148, 4.264, 19.636], [9.884, 9.303, 23.034], [2.68, 1.094, 18.134], [2.885, 5.528, 21.646], [9.365, 7.43, 17.704], [4.634, 1.649, 19.747], [1.133, 6.641, 21.93], [9.12, 9.958, 16.28], [9.859, 4.716, 17.755], [8.141, 6.911, 19.831], [8.134, 8.01, 23.404], [8.133, -0.048, 23.462], [6.401, 3.071, 19.396], [0.117, 5.014, 13.566], [1.13, 4.18, 19.649], [9.885, 2.803, 21.453], [8.164, 0.409, 18.008], [9.981, 8.467, 19.42], [2.819, 2.848, 19.28], [6.376, 1.732, 17.923], [4.635, 1.392, 21.932], [2.885, 8.054, 21.448], [1.134, 5.201, 23.458], [4.633, 5.201, 23.459], [4.815, 5.563, 17.932], [1.134, 1.391, 21.934], [8.135, 2.76, 23.407], [7.294, 6.176, 15.388], [1.122, 5.135, 15.879], [8.13, 5.201, 23.461], [6.382, 5.527, 21.645], [1.049, 6.888, 19.647], [6.387, 8.056, 21.447], [1.133, 8.009, 23.402], [6.386, 0.279, 21.644], [1.135, -0.05, 23.46], [3.049, 8.119, 19.186], [9.883, 4.055, 23.036], [4.47, 4.504, 16.253], [4.657, 6.867, 19.779], [9.758, 2.19, 17.413], [8.136, 1.392, 21.936], [9.882, 5.527, 21.647], [6.123, 2.84, 16.051], [4.452, 1.41, 16.11], [2.4, 3.884, 17.566], [2.483, 8.85, 15.893], [7.836, 7.55, 14.436], [6.156, 4.005, 14.181], [2.237, 2.663, 15.209], [3.581, 9.09, 17.285], [6.441, 9.754, 17.798], [2.828, 9.894, 12.553], [2.825, 4.303, 15.659], [9.674, 7.434, 14.862], [6.371, 6.9, 17.89], [9.922, 8.408, 16.351], [7.16, 8.996, 15.092], [2.148, 7.378, 14.564], [0.595, 6.341, 14.649], [1.073, 8.356, 16.736], [1.214, 0.338, 18.74], [4.888, 3.868, 12.452]]}, "run_times": ["melt and quench of 2 cells with the learned potential PET-MAD, 64 runs (164 atoms): 2,126 to 6,002 s each on 4 vCPUs (AMD EPYC, Intel Xeon).", "r²SCAN relaxation, 128 runs (164 atoms): 113 to 1,000 s each on 16 vCPUs (AMD EPYC, Intel Xeon).", "HSE06 single point, 4 runs (164 atoms): 379 to 558 s each on 16 vCPUs (AMD EPYC)."]}